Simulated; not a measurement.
{"kind": "a ferroelectric domain wall in a random alloy", "material": "Ga₀.₅₀₀Sc₀.₅₀₀N", "phase": "wurtzite (P6₃mc), whose non-polar parent has flat hexagonal layers. That phase is assumed, and needn't be the stable one, nor switch in practice", "condition": "on its own relaxed lattice", "wall": "180° wall on (11-20), the armchair inversion boundary", "method": "Plane-wave PAW DFT at 0 K, with no applied field and no zero-point energy, in the DFT code, whose builds are named with the runs below. The main method is r²SCAN+rVV10, on whose forces the structures were relaxed. The periodic cell has 240 sites and two walls, and is 25 Å long. It holds one random arrangement (number 1), with the guests spread evenly over the planes, and its lattice is the single domain's, relaxed in the host's shape. The wall's energy is the mean of four walls, from two cells in which the domains have changed places, so that the alloy's local preference for either domain cancels. One wall was then put at four places, 1.7 Å apart, which climbing elastic bands join, with the wall held flat, so that all the rows of atoms in one plane reverse together. A wall that moves row by row meets lower barriers. The learned potential PET-MAD proposed starts and steps. It relaxed 6 shaken copies of each single domain, 11 of each place of the wall and several starting paths for each band, and DFT tried the lowest. A copy of a single domain in which a row had reversed wasn't counted, though in a rich alloy one can be lower. The values in r²SCAN, PBEsol, LDA and HSE06 are single points on the main method's structures, stretched as each one's lattice of the pure host is, which tend to agree better than separate relaxations would. In a rich alloy the pure host's stretch leaves the other methods under stress. The DFT code's energies are on a shifted 2×2×1 k-mesh, at a cutoff of 540 eV (510 in HSE06). Its search for lower electronic states was on for each of those points, which were closed shells, without spin.", "numerical_checks": "One arrangement in a small cell is only a sample. Along one series of AlScN the wall's energy strayed from a smooth trend by up to about 20%. Barriers hold only for the cell that is named, since in AlN eight lone defects' effects on one changed by 100% of their mean size, on average, in a cell of twice the area.", "series": ["The 180° wall on (11-20), the armchair inversion boundary, in GaN alloyed with Sc, in arrangement 1, changing the share of its Ga that is replaced", "The 180° wall on (11-20), the armchair inversion boundary, in GaN with about 50% of its Ga replaced, in arrangement 1, changing the guests"], "lab_check": "No measured barrier or binding energy was found, nor any directly measured wall energy, so those are unchecked. The main method met five of six marks on walls' structure and gap, which were set beforehand. At GaN's (10-10) wall one domain's Ga layers lie 7.5 pm along c from the other's N layers, against a measured 8 ± 1 (7% less), and the wall expands by 4.7 pm, against 0 ± 4, which is the miss (1.7% of the planes' spacing; Labat et al., doi:10.1021/acsnano.5b03857). That plane is lower than (11-20), as is seen. The gap there is unchanged within 0.4%, where luminescence suggests a fall of 0.55% (arXiv:1607.04036). That met its mark only barely, so small changes of a gap shouldn't be trusted. In GaN with 31% Sc, the steps between facing columns are 2% larger for the metals, and 15% smaller for N, than those imaged in a film that its authors modelled at that share (arXiv:2312.08645).", "wall_energy_mJ_per_m2": {"r²SCAN+rVV10": 191, "r²SCAN": 183, "PBEsol": 176, "LDA": 187, "HSE06": 177}, "mean_barrier_of_the_three_steps_in_both_directions_mJ_per_m2": {"r²SCAN+rVV10": 102, "r²SCAN": 103, "PBEsol": 95, "LDA": 100, "HSE06": 104}, "agreement": "The methods agree on the sign of the wall's energy, and span 8% of the largest value. The methods agree on the sign of the mean barrier to one step of the wall, and span 9% of the largest value.", "frame": "The wall lies in the xy plane, with the domain A above it and B below, and a step moves it upwards, so that B grows. From the non-polar parent, A's cations are shifted against its anions towards +x, and B's towards −x, and at a 90° wall both towards +z as well. A row is a line of atoms along x.", "steps": [{"band": 1, "cations_in_the_rows_that_reverse": {"Ga": 4, "Sc": 4}, "barrier_upwards_and_downwards_eV": {"r²SCAN+rVV10": [0.749, 0.874], "r²SCAN": [0.763, 0.883], "PBEsol": [0.717, 0.829], "LDA": [0.73, 0.861], "HSE06": [0.76, 0.877]}}, {"band": 2, "cations_in_the_rows_that_reverse": {"Sc": 4, "Ga": 4}, "barrier_upwards_and_downwards_eV": {"r²SCAN+rVV10": [0.844, 0.796], "r²SCAN": [0.86, 0.81], "PBEsol": [0.776, 0.743], "LDA": [0.808, 0.761], "HSE06": [0.875, 0.817]}}, {"band": 3, "cations_in_the_rows_that_reverse": {"Ga": 4, "Sc": 4}, "barrier_upwards_and_downwards_eV": {"r²SCAN+rVV10": [0.541, 0.756], "r²SCAN": [0.556, 0.762], "PBEsol": [0.509, 0.697], "LDA": [0.514, 0.74], "HSE06": [0.557, 0.756]}}], "in_r²SCAN+rVV10": {"lattice_Å": {"a": 3.387, "c": 5.084}, "shift_between_the_domains_as_a_share_of_the_pure_host's": 0.788, "wall's_area_in_the_cell_Å2": 119.3, "pure_host's_wall_energy_mJ_per_m2": 398, "bonds_and_charges": {"about": "An ion's neighbours are the counter-ions within 1.27 times the mean of its three shortest bonds.", "in_a_single_domain": {"Ga": {"ions_by_number_of_neighbours": {"4": 60}, "shortest_mean_longest_bond_Å": [1.913, 1.971, 2.047], "least_and_most_Bader_charge": [1.6, 1.65]}, "N": {"least_and_most_Bader_charge": [-1.83, -1.66]}, "Sc": {"ions_by_number_of_neighbours": {"4": 60}, "shortest_mean_longest_bond_Å": [2.022, 2.086, 2.165], "least_and_most_Bader_charge": [1.87, 1.91]}}, "within_2.9_Å_of_the_walls": {"Ga": {"ions_by_number_of_neighbours": {"4": 32}, "shortest_mean_longest_bond_Å": [1.906, 1.972, 2.094], "least_and_most_Bader_charge": [1.59, 1.65]}, "N": {"least_and_most_Bader_charge": [-1.83, -1.66]}, "Sc": {"ions_by_number_of_neighbours": {"4": 31, "5": 1}, "shortest_mean_longest_bond_Å": [2.008, 2.094, 2.65], "least_and_most_Bader_charge": [1.87, 1.92]}}}}, "gap_on_the_k-mesh,_which_misses_Γ,_in_a_single_domain_and_with_the_walls_eV": {"r²SCAN+rVV10": [3.5, 3.31], "HSE06": [4.28, 4.1]}, "structure_in_r²SCAN+rVV10": {"about": "The atoms within 2.9 Å of the plane where the domains were joined, in Å.", "cell": [[10.169, 0.0, 0.0], [0.0, 11.733, 0.0], [0.045, 2.914, 25.487]], "atoms": ["Sc -0.291 4.807 -2.535", "Ga 2.204 6.707 -2.535", "N 0.261 6.777 -2.650", "N 2.686 4.795 -2.467", "Sc -0.285 10.720 -2.602", "Ga 2.195 0.974 -2.490", "N 0.234 1.048 -2.532", "N 2.762 10.827 -2.597", "Sc 4.818 4.836 -2.534", "Ga 7.317 6.780 -2.458", "N 5.372 6.852 -2.344", "N 7.768 4.885 -2.528", "Sc 4.869 10.751 -2.619", "Ga 7.312 0.920 -2.672", "N 5.387 0.971 -2.711", "N 7.722 10.700 -2.632", "Ga -0.381 1.948 -0.893", "Ga 2.262 3.764 -0.840", "N 0.276 3.741 -0.861", "N 2.803 1.893 -0.846", "Sc -0.055 7.755 -0.846", "Sc 2.436 9.761 -0.849", "N 0.269 9.780 -0.899", "N 2.605 7.632 -0.847", "Sc 4.924 1.867 -0.919", "Ga 7.279 3.886 -0.932", "N 5.302 3.849 -0.845", "N 7.761 1.977 -1.051", "Ga 4.675 7.763 -0.811", "Sc 7.313 9.580 -0.910", "N 5.110 9.664 -0.774", "N 7.979 7.649 -0.886", "Sc 0.161 10.776 0.881", "Ga 2.895 0.916 0.857", "N -0.328 1.062 0.882", "N 2.291 10.841 0.914", "Sc 0.293 4.744 0.933", "Ga 2.786 6.708 0.896", "N -0.172 6.740 0.983", "N 2.482 4.751 0.913", "Ga 5.426 10.623 0.919", "Sc 7.730 0.954 0.842", "N 4.974 0.756 0.863", "N 7.483 10.660 0.810", "Sc 5.283 4.911 0.896", "Ga 8.027 6.688 0.815", "N 4.757 6.912 0.910", "N 7.472 4.822 0.775", "Ga 0.326 7.736 2.554", "Sc 2.859 9.752 2.561", "N -0.266 9.600 2.560", "N 2.280 7.732 2.465", "Ga 0.351 1.874 2.538", "Ga 2.933 3.791 2.593", "N -0.263 3.686 2.584", "N 2.404 1.875 2.524", "Ga 5.430 7.733 2.498", "Sc 7.807 9.636 2.557", "N 5.036 9.704 2.617", "N 7.362 7.624 2.379", "Sc 5.240 1.787 2.662", "Sc 7.835 3.741 2.543", "N 4.918 3.846 2.656", "N 7.282 1.745 2.712"]}, "run_times": ["r²SCAN+rVV10 relaxation of the unit cell, with starts or steps proposed by the learned potential PET-MAD, and its Berry phases (4 atoms): 25 s on 8 vCPUs (AMD EPYC).", "r²SCAN+rVV10 relaxations and elastic bands of a clean wall in the DFT code, with starts or steps proposed by the learned potential PET-MAD (60 atoms): 821 s on 8 vCPUs (AMD EPYC).", "r²SCAN+rVV10 single points, with a search for lower electronic states (60 atoms): 89 s on 8 vCPUs (AMD EPYC).", "r²SCAN+rVV10 relaxations of the alloy's two single domains, in the DFT code, with starts or steps proposed by the learned potential PET-MAD (240 atoms): 486 s on 16 vCPUs (AMD EPYC).", "r²SCAN+rVV10 relaxations of the alloy with the wall at one place, in the DFT code, with starts or steps proposed by the learned potential PET-MAD, 5 runs (240 atoms): 444 to 848 s each on 16 vCPUs (AMD EPYC 9755, Intel Xeon, Intel Xeon 6975P-C).", "r²SCAN+rVV10 elastic bands of one step of the wall, in the DFT code, with starts or steps proposed by the learned potential PET-MAD, 3 runs (240 atoms): 2,370 to 4,211 s each on 16 vCPUs (AMD EPYC 9755, Intel Xeon, Intel Xeon 6975P-C).", "r²SCAN+rVV10 single points, with a search for lower electronic states (240 atoms): 7,662 s on 16 vCPUs (AMD EPYC 9755).", "r²SCAN relaxation of the unit cell, with starts or steps proposed by the learned potential PET-MAD, and its Berry phases (4 atoms): 25 s on 8 vCPUs (AMD EPYC).", "r²SCAN single points, with a search for lower electronic states (240 atoms): 2,792 s on 16 vCPUs (AMD EPYC).", "PBEsol relaxation of the unit cell, with starts or steps proposed by the learned potential PET-MAD, and its Berry phases (4 atoms): 22 s on 8 vCPUs (AMD EPYC).", "PBEsol single points, with a search for lower electronic states (240 atoms): 829 s on 16 vCPUs (AMD EPYC).", "LDA relaxation of the unit cell, with starts or steps proposed by the learned potential PET-MAD, and its Berry phases (4 atoms): 28 s on 8 vCPUs (AMD EPYC).", "LDA single points, with a search for lower electronic states (240 atoms): 1,428 s on 16 vCPUs (AMD EPYC 9755).", "HSE06 relaxation of the unit cell, with starts or steps proposed by the learned potential PET-MAD (4 atoms): 28 s on 8 vCPUs (AMD EPYC).", "HSE06 single points, with a search for lower electronic states (240 atoms): 340 s on one H100."]}